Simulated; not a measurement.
{"formula": "Ag2ZnScF7", "space_group": "Imm2", "property": "point defect", "of": {"defect": "F vacancy", "site": ["F", "2b", 0, 0.5, 0.0489]}, "method": {"name": "r²SCAN supercell at one k-point, searched from several starting structures in PBEsol, corrected for its size, and set against HSE06's band edges", "program": "VASP 6.6.1, with our DFT code for the band edges and the permittivity, and pydefect 0.10.1 for the correction", "known_error": "Seven anion vacancies' levels were 0.6 eV from measured ones on average; formation energies were 0.5 eV off for Schottky and Frenkel pairs, nearly all in halides, and a like calculation of neutral oxygen vacancies was 0.8 eV off."}, "notes": ["Only the nearest neighbours are listed, so longer bonds may be left out.", "The remaining notes are on the crystal's structure and ground state.", "r²SCAN puts Cu's and Ag's filled d levels too high, so such a compound's gap is typically 1 to 2 eV too narrow, and can close."], "caution": "Some of these results are doubtful; see the notes after them.", "values": {"stable_charges": null, "transition_levels": null, "formation_energy_with_fermi_level_at_valence_band_top_eV": null, "formation_energy_with_fermi_level_in_mid_gap_eV": null}, "structure": {"cell": {"a": 7.445, "b": 10.61, "c": 7.785}, "sites": [["Ag", "4c", 0.2431, 0, 0], ["Ag", "4d", 0, 0.2635, 0.2146], ["Zn", "4c", 0.2477, 0, 0.4661], ["Sc", "4d", 0, 0.2485, 0.7186], ["F", "2a", 0, 0, 0.3762], ["F", "2b", 0, 0.5, 0.0489], ["F", "4d", 0, 0.1552, 0.948], ["F", "4d", 0, 0.3474, 0.4932], ["F", "8e", 0.1979, 0.133, 0.6458], ["F", "8e", 0.1999, 0.3663, 0.7857]], "relaxed_in": "r²SCAN", "starting_structure": "a calculated one from the Materials Cloud three-dimensional crystals database, as copied in the data set Massive Atomic Diversity"}, "ground_state": {"method": "r²SCAN", "program": "our DFT code", "energy_above_hull_meV_per_atom": 12, "magnetic_order": "none"}, "notes_on_the_results": {"notes": ["Charges from +1 to −1 were calculated, in a supercell of 88 atoms whose images lie 10.8 Å apart. There, at one mean-value k-point, away from Γ, VASP relaxed ten defect structures with PBEsol, and then, with r²SCAN, the best at each charge that the defect held. A relaxation stops, often at its first step in the second functional, once it is predicted to gain under 4 meV more in the first or 8 meV in the second, and that gain is counted. One that runs out of steps may have up to 50 meV left. The size correction (after Kumagai and Oba) uses a static permittivity taken as 8 to 25 by axis. In our DFT code's perturbation theory with r²SCAN a polar vibration is too near zero in frequency to fix the permittivity, and that vibration is taken as real and very soft. Of three sites it is on the one that is lowest at a charge of +1, by 0.13 and 0.34 eV in PBEsol. Its other charges were started only there, and on another site its levels may differ. Of the six sites that F has, only three were calculated.", "The band edges are HSE06's, by our DFT code, 4.0 eV apart. Aligned by the mean electrostatic potential, HSE06's valence-band top lies 1.08 eV below r²SCAN's, and its conduction-band bottom 0.60 eV above r²SCAN's, whose gap is 2.30 eV with the supercell's settings. Unless it is said below, a deep level stays put while those edges move, so its depth changes by that edge's shift.", "The defect's levels aren't settled, since at a charge of 0 the whole cell rearranged. Started from the same rearrangement, the perfect supercell falls by 0.13 eV in PBEsol, so at the search's rough settings the crystal itself isn't stable.", "The study goes on without counting those runs of the defect, so none of the numbers below is settled. That leaves no calculated state at a charge of 0, though one there may be stable. It may lie far lower, so any formation energy below may be far too high, and any charge beyond those that were calculated is a guess. Started from the distortion around one of the defect's states, the perfect supercell falls by 0.18 eV in PBEsol, and each state's energy may hold a gain of that kind. As the Fermi level rises through the gap, the defect's charge goes from +1 to −1. (+1/−1) isn't settled: at a charge of 0, a state that holds its electron may be missing. Whatever that state's energy, the charges +1 and −1 cross 2.71 eV above the valence-band top and 1.26 eV below the conduction-band bottom, so the donor level is at least that deep. The charge of −1 may not be stable at all, since the state at a charge of 0 may lie lower.", "At a charge of +1, its 2 nearest Zn (at first 1.99 Å away) move about 0.25 Å outwards. At a charge of −1, one Ag atom nearby moves 1.3 Å, and then has 3 F at 2.32 to 2.52 Å and 3 Ag at 2.67 to 2.73 Å, while one other Ag atom moves 1.1 Å.", "Formation energy, not settled: 1.08 eV with the Fermi level in mid-gap (−0.90 eV at the valence-band top and 0.55 eV at the conduction-band bottom), under the conditions of growth that favour the defect most, with a chemical potential, counted from the element at 0 K, of −2.20 eV for F, in equilibrium with solid Ag₂ScF₅ (structure by analogy), solid Ag₂F from the Materials Project and solid ScF₃ from the Materials Project. Under the conditions that favour it least, it costs 0.58 eV more. Where the energy is below zero, the defect would form until it had moved the Fermi level. These energies put the crystal 12 meV per atom above its competing phases of other formulas, which is within the functional's error, so it is taken as level with them, which narrows the chemical potentials' range or fixes them.", "At a charge of +1, 0 and −1 at least one starting structure didn't settle, or rearranged the whole cell, and is left out. Not every starting structure settled in the search for a distortion that traps an electron at a charge of +1, so a lower state at a charge of 0 may have been missed.", "These further numbers aren't settled. A state at a charge of 0 isn't counted, since the whole cell rearranged. If it is counted, then by r²SCAN's own states, at +1, 0 and −1, the metastable (+1/0) lies 0.86 eV below the conduction-band bottom, and the uncounted state at a charge of 0 misses being stable by 0.40 eV. A rearranged cell's energy may include the 0.13 eV that the perfect supercell gains too. At a charge of 0 the search for a trapped electron found one that is bound by 1.12 eV, but without the electron that structure relaxes in PBEsol to 0.21 eV below the counted one at +1. The distortion that traps the electron costs 1.62 eV, so that its light would peak at 1.23 eV."]}, "run_times": {"this_property": ["Our DFT code, r²SCAN single point, 2 runs (22 atoms): 9 s (3×3×3 k-mesh) and 33 s (5×5×5 k-mesh) on 4 vCPUs (AMD EPYC).", "Our DFT code, HSE06 single point with band energies (22 atoms, 3×3×3 k-mesh, bands at 1 k-point): 77 s on 16 vCPUs (AMD EPYC).", "Our DFT code, r²SCAN single point with band energies (22 atoms, 4×4×4 k-mesh, bands at 4 k-points): 20 s on 4 vCPUs (AMD EPYC).", "Our DFT code, r²SCAN DFPT Γ-point phonons, permittivity and Born charges with their ground state (22 atoms, 48 k-points, further k-points of its own for the field's response): 1.7 min on 16 vCPUs (AMD EPYC).", "pydefect, finite-size charge corrections, 13 runs: 2 to 7 s each on 4 vCPUs, summing to 33 s.", "Its runs, timed or not, include those on the perfect crystal, and any on an element, but not those behind its hull of competing phases."]}}